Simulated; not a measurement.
{"formula": "Sr3Pm2UP6", "space_group": "C2/m", "property": "effective masses", "method": {"name": "r²SCAN+rVV10 without spin–orbit coupling or phonons, as the bare bands' conductivity masses, averaged over each edge's carriers at 300 K", "program": "Our DFT code and BoltzTraP2 26.3.1"}, "notes": ["A carrier's mass is the harmonic mean over directions.", "The distance to the next band is the least at one k-point, among the states within 0.1 eV of the edge.", "Real 4f levels, which are left out, can lie within the gap, and then take the place of a band edge.", "In reality an actinide's 5f bands are much changed by spin–orbit coupling and by correlation, which are left out, so the figures for any edge that is made of them are only a rough guide.", "Coordinates of k are in the reciprocal axes of the conventional cell.", "The remaining notes are on the crystal's structure and ground state.", "Pm is calculated as trivalent, with its 4f electrons held in the core, so their moment and levels are left out. Its PAW file is pslibrary's, regenerated with an added f projector that was set by agreement with VASP.", "With spin–orbit coupling a gap in r²SCAN+rVV10 is usually too narrow, so it needn't be nearer the real one than the gap without.", "The ground state's values with spin–orbit coupling are our DFT code's without it, plus the changes that VASP finds in r²SCAN, since our DFT code can't add it with our PAW files that hold 4f electrons in the core."], "caution": "Some of these results are doubtful; see the notes after them.", "values": {"electron_mass_mₑ": 7.7, "electron_masses_by_direction_mₑ": {"along b": 6.4, "at 12° from a": 8.1, "at 12° from the normal to the ab plane": 9.2}, "electron_density_of_states_mass_mₑ": 8.3, "effective_density_of_conduction_states_at_300_K_per_cm3": 6e+20, "conduction_bottom_at": "near k = (0.64, 0.01, −0.34)", "distance_to_the_next_conduction_band_eV": 0.1, "hole_mass_mₑ": 1.2, "hole_masses_by_direction_mₑ": {"normal to the bc plane": 0.77, "along b": 1.6, "along c": 1.9}, "hole_density_of_states_mass_mₑ": 3.3, "effective_density_of_valence_states_at_300_K_per_cm3": 1.5e+20, "valence_top_at": "zone-boundary point k = (0, 1, 0.5)", "distance_to_the_next_valence_band_eV": 0.17}, "structure": {"cell": {"a": 7.211, "b": 12.482, "c": 7.356, "beta": 109.13}, "sites": [["Sr", "2a", 0, 0, 0], ["Sr", "4g", 0, 0.3293, 0], ["Pm", "4h", 0, 0.166, 0.5], ["U", "2d", 0, 0.5, 0.5], ["P", "4i", 0.2637, 0, 0.7184], ["P", "8j", 0.2285, 0.3443, 0.7195]], "relaxed_in": "r²SCAN+rVV10", "starting_structure": "a calculated one from the Alexandria database"}, "ground_state": {"method": "r²SCAN+rVV10", "program": "our DFT code", "energy_above_hull_meV_per_atom": 29, "magnetic_order_without_4f_moments": "none"}, "notes_on_the_results": {"notes": ["HSE06 puts the conduction bottom at zone-boundary point k = (0, 1, 0), so the electrons' masses may differ from these.", "The remaining notes are on the crystal's structure and ground state.", "The ground state's band edges weren't searched for again with spin–orbit coupling, so its gap with that may be too wide.", "At its size, the gap in r²SCAN+rVV10 is typically 20 to 40% too narrow, by our tests, and can be under half the real one."], "on_the_method": {"known_error": "We have no test on bands as narrow as its electrons', whose masses depend strongly on the functional, and whose real carriers often hop as small polarons."}}, "run_times": {"this_property": ["Our DFT code, r²SCAN+rVV10 single point with band energies, 5 runs (12 atoms, 84 k-points): from 15 s (bands at 60 k-points) to 60 s (bands at 320 k-points) on 16 vCPUs, summing to 2.2 min.", "Our DFT code, r²SCAN+rVV10 single point with band energies (12 atoms, 84 k-points, bands at 2 k-points): 40 s on 4 vCPUs (Intel Xeon).", "BoltzTraP2, band interpolation and Boltzmann transport (12 atoms, 11 bands, 584 irreducible k-points): 10 s on 4 vCPUs (AMD EPYC).", "Together these used 39 vCPU-minutes."]}}